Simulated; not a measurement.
{"property": "migration barrier of a dopant or an impurity", "host": "SiO2", "host_structure": "α-quartz", "guest": "He", "defect": "interstitial He", "charge": 0, "unpaired_electrons": 0, "choice_of_charge": "Only this charge was tried. It needn't be the stable one at a given Fermi level.", "definition": "The highest point of the lowest path that was found on which the guest can travel without end in at least one direction, counted from the defect's lowest form (a form is a relaxed local minimum), at a fixed charge and spin. As for diffusion in equilibrium, the path needn't pass through that form, though a guest that starts there has to get out of it first. The guest may take a host atom's site while that atom stays beside it (within 3.3 Å for the lowest form, unless the path has a lower one, and about 4.7 Å on the way, or 0.3 Å more in the larger cell). It leaves out the energy to form the defect, and any trapping at others.", "method": "Plane-wave PAW DFT in our DFT code, on the host's r²SCAN lattice, with the supercell fixed and all atoms free. Forms were relaxed from many starts and joined by climbing-image elastic bands, in r²SCAN at 420 eV, in 72 sites with one mean-value k-point. The search then went on from its low forms and hops in 243 sites with the Γ point. In all it took 53 relaxations and 16 bands in r²SCAN. r²SCAN's barrier is from single points on the deciding structures, at 520 eV with one mean-value k-point. HSE06's adds to each of those the change from r²SCAN to HSE06 in the 72-site cell, where both relaxed the forms and the bands. HSE06 had no search of its own. The barrier has no spin polarisation. Single points at 420 eV, with the searches' k-points, then tested the lowest form and the highest saddle against r²SCAN's triplet and, if that lay under 2.5 eV above, against a start with opposite spins. Warnings about magnetism can come from those. There is no zero-point, thermal, spin–orbit or added dispersion term.", "known_errors": "Against measured barriers of interstitials, r²SCAN missed 13 in covalent semiconductors, mostly silicon, by 0.11 eV on average (at worst 0.75 too low); 5 of H, Li and He in TiO₂, SnO₂ and In₂O₃ by 0.42 eV on average (at worst 1.15 too low); and 10 loosely measured ones, most in nitrides, by 0.43 eV on average (at worst 1.15 too low). HSE06 did about as well. None was of a halogen or in HfO₂, ZrO₂ or Al₂O₃, and a measured barrier can include trapping or be along a harder direction. The search can miss a lower form or path. A second one, with other random starts and twice the effort, moved 3 of 97 barriers by over 0.1 eV. VASP, on the same structures, came within 0.02 eV of 18 r²SCAN barriers of closed-shell defects in hosts with a gap, on average, and 0.11 at worst.", "migration_barrier_eV": {"r2SCAN": 0.28, "HSE06": 0.26}, "r2SCAN_barrier_is_for_travel": "along [0 0 1]", "directions": {"about": "These are r²SCAN's as relaxed, and those by extent count from form A. Directions and planes are in the conventional cell, and stand for their equivalents, which together may span more dimensions than one path does. All but the lowest had a lighter search, and so are upper bounds.", "r2SCAN_barriers_by_extent_of_travel_eV": {"along [0 0 1]": 0.28, "in all three dimensions": 0.47}}, "path": {"about": "Structures and energies here are r²SCAN's as relaxed, before the final single points, and energies count from form A. A letter stands for all of a form's copies by symmetry, and a hop may be taken either way. Up to five of the lowest forms are listed, with those on the path. Other atoms than those named may lie well off their sites.", "forms": {"A": {"r2SCAN_energy_eV": 0.0, "is": "He between the sites. Nearest to the guest are 6 O at 2.33 to 2.42 Å, 2 Si at 2.50 Å, 2 O at 2.70 to 2.71 Å and at least 2 Si at 2.81 Å."}}, "hops": [{"hop": 1, "between": ["A", "A"], "largest_moves": "He by 3.4 Å", "r2SCAN_energies_along_it_eV": [0.0, 0.05, 0.22, 0.26, 0.28, 0.26, 0.21, 0.05, 0.0], "is_the_highest": true}], "a_sequence_of_hops_that_repeats": [1], "at_the_highest_saddle": "Nearest to the guest are 4 O at 2.19 to 2.24 Å and 2 Si at 2.63 to 2.66 Å."}, "r2SCAN_as_relaxed_by_sites_in_the_supercell_eV": {"72": 0.22, "243": 0.28, "72, for the larger cell's form and saddle": 0.22}, "structures": {"about": "The cells are the host's r²SCAN ones. The atoms are those within 4.5 Å of the guest, in Å from it, as r²SCAN relaxed them. The saddle needn't lie beside the lowest form.", "space_group": "P3_221 (154)", "conventional_cell_ang": [[4.921, 0.0, 0.0], [-2.46, 4.262, 0.0], [0.0, 0.0, 5.416]], "supercell_ang": [[-7.381, 12.785, 0.0], [-7.381, -12.785, 0.0], [0.0, 8.523, 16.249]], "lowest_form": ["He 0.00 0.00 0.00", "O -1.42 1.83 0.22", "O -1.42 -1.84 -0.22", "O 1.60 0.62 1.61", "O 1.60 -0.62 -1.62", "O -0.29 1.17 -2.09", "O -0.29 -1.18 2.09", "Si -0.38 2.29 -0.92", "Si -0.38 -2.30 0.92", "O 1.07 2.47 -0.24", "O 1.07 -2.48 0.23", "Si 0.63 -0.02 2.74", "Si 0.63 0.01 -2.74", "Si 2.08 1.99 0.93", "Si 2.08 -2.00 -0.94", "O -0.33 1.12 3.35", "O -0.33 -1.13 -3.36", "Si -2.87 2.03 0.89", "Si -2.87 -2.03 -0.90", "O -3.37 0.63 1.52", "O -3.37 -0.63 -1.53", "O 3.53 1.76 0.28", "O 3.53 -1.77 -0.28", "O -0.85 3.68 -1.58", "O -0.86 -3.69 1.57", "O 1.54 0.62 -3.93", "O 1.54 -0.63 3.93", "O 2.14 3.13 2.07", "O 2.14 -3.14 -2.08"], "highest_saddle": ["He 0.00 0.00 0.00", "O 1.76 -1.12 -0.67", "O -1.78 -0.57 1.17", "O 1.73 1.27 0.58", "O -1.74 0.73 -1.20", "Si 2.63 0.08 -0.04", "Si -2.66 0.08 -0.03", "Si -1.11 -1.91 1.77", "O 0.36 -1.60 2.39", "Si -1.09 2.07 -1.83", "O 0.38 1.77 -2.45", "O -0.97 -3.00 0.59", "Si 1.50 -2.20 -1.83", "Si 1.49 2.35 1.75", "O 0.44 -1.64 -2.92", "O 0.43 1.79 2.84", "O -0.97 3.17 -0.66", "O 3.53 -0.50 1.16", "O -3.57 -1.06 -0.70", "O 3.54 0.68 -1.22", "O -3.57 1.24 0.62", "O 0.94 -3.56 -1.17", "O -2.03 -2.38 -2.43", "O 0.94 3.72 1.10", "O -2.03 2.54 2.36", "Si -0.02 -4.16 -0.02", "Si -1.01 -1.89 -3.59", "Si -1.01 2.05 3.52", "Si -0.02 4.33 -0.05", "Si 1.38 -2.14 3.53", "O -2.04 -2.48 2.96", "O -2.03 2.61 -3.02", "Si 1.39 2.30 -3.61"]}, "warnings_in_any_run_including_those_set_aside": {"cutoff_below_recommended": "The cutoff of 420 eV is below the recommended 700 eV.", "lost_moment": "An atom or the cell lost its initial magnetic moment."}, "run_times": ["a first look at one charge, with several r²SCAN relaxations side by side, in our DFT code (73 atoms): 104 s on 16 vCPUs (AMD EPYC).", "a stretch of the search, which is many r²SCAN relaxations and elastic bands, in our DFT code, 2 runs (73 to 244 atoms): 868 to 873 s each on 16 vCPUs (AMD EPYC).", "r²SCAN single point, in our DFT code, 2 runs (73 atoms): 13 to 18 s each on 16 vCPUs (AMD EPYC).", "r²SCAN single point, at the higher cutoff and on the finer mesh, in our DFT code, 3 runs (244 atoms): 47 to 48 s each on 16 vCPUs (AMD EPYC).", "relaxations in r²SCAN and then in HSE06, in our DFT code (73 atoms): 92 s on 16 vCPUs (AMD EPYC).", "elastic bands in r²SCAN and then in HSE06, with their ends' relaxations, in our DFT code, 2 runs (73 atoms): 369 to 487 s each on 16 vCPUs (AMD EPYC).", "HSE06 single point, in our DFT code (73 atoms): 82 s on 16 vCPUs (AMD EPYC).", "r²SCAN single points that test a closed shell against spin-polarised states, in our DFT code, 3 runs (73 to 244 atoms): 34 to 109 s each on 16 vCPUs (AMD EPYC)."]}